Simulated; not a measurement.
{"formula": "MgTe2", "space_group": "Pa-3", "property": "large polarons", "method": {"name": "r²SCAN+rVV10, by Fröhlich's model and Feynman's solution of it, from the band masses, the Born charges and the vibrations at Γ, with the response to a field in r²SCAN", "program": "dft", "known_error": "In our tests on six simple semiconductors and halides, the electrons' coupling lay within 20% of the value that follows from measurements in five (listed by Devreese, arXiv:cond-mat/0004497) and was half of it in CuCl (whose measured phonon we took from memory), and holes, edges of d or f bands and compounds of Pb, Bi or Po weren't tested."}, "notes": ["Spin–orbit coupling is left out. Where an edge is made of the levels of Te, other than s levels, it can change that carrier's mass severalfold, and the other values change with the mass.", "Masses are in electron masses, at the polar phonons' energy from each band edge, and α is the Fröhlich coupling. The model leaves out short-range forces, which can trap a carrier whatever its α.", "Here k is in the reciprocal vectors of the cell that is given.", "The remaining notes are on the crystal's structure and ground state.", "The gap in r²SCAN+rVV10 is typically 20 to 30% too narrow, by our tests."], "caution": "Some of these results are doubtful; see the notes after them.", "structure": {"cell": {"a": 7.044}, "sites": [["Mg", "4a", 0, 0, 0], ["Te", "8c", 0.3868, 0.3868, 0.3868]], "relaxed_in": "r²SCAN+rVV10", "starting_structure": "a measured one from the Crystallography Open Database"}, "values": {"electron_frohlich_coupling": 0.499, "electron_polaron_binding_meV": 16, "electron_polaron_mass_m_e": 0.57, "hole_frohlich_coupling": null, "hole_polaron_binding_meV": null, "hole_polaron_mass_m_e": null, "mean_longitudinal_polar_phonon_meV": 31}, "ground_state": {"method": "r²SCAN+rVV10", "program": "dft", "energy_above_hull_meV_per_atom": 0, "magnetic_order": "none"}, "notes_on_the_results": {"notes": ["ε∞ is 8.76 and ε₀ is 12.5, and 1/ε∞ − 1/ε₀, as a mean over directions, is 0.0339. The longitudinal polar modes that screen most lie at about 32 meV.", "Electrons, at Γ: the conductivity mass is 0.52, and α uses ⟨√m⟩² = 0.50. Summed over the polar modes, α is 0.50, and with a mean phonon of 31 meV the length √(ħ/2mω) is 15.7 Å. The polaron is bound by 15.6 meV, and its mass is 0.57.", "Holes, at a point near k = (0.33, 0, 0): the conductivity mass is 0.62, and α uses ⟨√m⟩² = 0.77. Summed over the polar modes, α is 0.62, and with a mean phonon of 31 meV the length √(ħ/2mω) is 12.6 Å. The polaron is bound by 19.4 meV, and its mass is 0.72. With the band's anisotropy, the coupling adds to the polaron's mass, to first order, as α = 0.85 would in a round band. By direction and band, the masses run from about 0.37 to 14 or more, so one mass stands for them only roughly. The conductivity mass and the polaron's mass are unsure, since they depend on how the band is interpolated and averaged between the calculated directions. None of these numbers for the holes counts as a value, since in some directions their band turns back short of the energy at which its mass is fitted, so that the fitted masses jump from one direction to the next.", "Each band within 0.12 eV of an edge is calculated out to 0.4 Å⁻¹ from it, and interpolated smoothly between the calculated directions. The conductivity mass is from the carriers' mean squared speed in those bands, by Boltzmann's weights. Their kT is set to two fifths of the phonons' energy, so that a parabolic band's current would be carried at that energy.", "For the coupling and the range of masses, a band is taken as a parabola in each direction, which understates α and the polaron's mass where it flattens further out. Where it doesn't reach the phonons' energy, the parabola is fitted where it comes nearest to that, and is rough. In the coupling, a split-off band counts by its Boltzmann factor at 300 K, or is left out if it's over 0.04 eV away and flat in some direction. A polaron's mass is the conductivity mass times the factor that Feynman's whole solution gives for the ellipsoid that best fits its band.", "With so narrow a calculated gap, ε∞ and a light band's mass can be far off, and the polarons' values with them."]}, "run_times": {"this_property": ["r²SCAN+rVV10 finite-difference Γ-point phonons with their ground state (12 atoms, 5×5×5 k-mesh): 48 s on 16 vCPUs (AMD EPYC).", "r²SCAN DFPT permittivity and Born charges with their ground state (12 atoms, 5×5×5 k-mesh, 5×5×5 k-mesh for the density and further k-points of its own for the field's response): 15 s on 16 vCPUs (AMD EPYC).", "r²SCAN+rVV10 single point with band energies, 2 runs (12 atoms, 32 k-points): 7 s (bands at 56 k-points) and 10 s (bands at 98 k-points) on 16 vCPUs (AMD EPYC).", "Together these used 21 vCPU-minutes."]}}